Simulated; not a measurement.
{"formula": "Co6AuP4", "space_group": "P-6m2", "property": "plasma frequency and Fermi velocity", "method": {"name": "r²SCAN", "program": "The DFT code and BoltzTraP2 26.3.1", "known_error": "In our tests on 28 metals, its plasma frequencies missed the measured ones by 13% in the median and were mostly too high, most of all in the magnets Fe and FeSn, at 1.7 and 2.6 times the measured."}, "notes": ["BoltzTraP2 interpolated the bands from 2533 irreducible k-points. The sums over the Fermi surface are at 300 K, without spin–orbit coupling, averaged over magnetic domains. The plasma frequency is Drude's, unscreened. All electrons are taken to have one mean free path λ, which isn't calculated. Correlations that make electrons heavier are left out.", "These are the figures of the magnetic order that is given, and can change much with that order.", "The remaining notes are on the crystal's structure and ground state.", "r²SCAN puts the magnetic metals Cr, Fe and Co too low in energy beside many of their compounds, so one that has been made can seem unstable, most of all where that element is among its competing phases.", "r²SCAN can give a metal moments that are too large, or that the real one lacks, and can choose the wrong order."], "caution": "The crystal's structure or ground state is in some doubt; see the notes after the results.", "values": {"plasma_frequency_eV": 2.27, "rms_fermi_velocity_1e5_m_per_s": 2.92, "resistivity_times_mean_free_path_1e-16_ohm_m2": 33.1, "lowest_plasma_frequency_eV": 2.18, "highest_plasma_frequency_eV": 2.43, "resistivity_times_mean_free_path_along_best_axis_1e-16_ohm_m2": 25.6, "resistivity_times_mean_free_path_along_worst_axis_1e-16_ohm_m2": 38.8}, "structure": {"cell": {"a": 6.582, "c": 3.29}, "sites": [["Co", "3j", 0.5365, 0.4635, 0], ["Co", "3k", 0.1955, 0.8045, 0.5], ["Au", "1a", 0, 0, 0], ["P", "1c", "1/3", "2/3", 0], ["P", "3k", 0.8126, 0.1874, 0.5]], "relaxed_in": "r²SCAN", "starting_structure": "a calculated one from the Open Quantum Materials Database"}, "ground_state": {"method": "r²SCAN", "program": "dft", "energy_above_hull_meV_per_atom": 83, "magnetic_order": "antiferromagnetic", "kind_of_order_is_decided_in_this_method": false}, "notes_on_the_results": {"notes": ["The plasma frequency is 2.18 eV in the ab plane and 2.43 along c, with a root mean square of 2.27. On their own k-mesh, these sums have 0.26 states per eV and atom at the Fermi level.", "The resistivity times λ is 38.8 × 10⁻¹⁶ Ω m² in the ab plane and 25.6 along c, with a harmonic mean of 33.1.", "The remaining notes are on the crystal's structure and ground state.", "The magnetic order is undecided, since the lowest states are too close to rank with confidence."]}, "run_times": {"this_property": ["r²SCAN single point with band energies, 19 runs (22 atoms, 512 k-points, spin-polarised): from 75 s (bands at 130 k-points) to 3.7 min (bands at 320 k-points) on 16 vCPUs (AMD EPYC), summing to 49 min.", "BoltzTraP2, band interpolation and Boltzmann transport, 5 runs (22 atoms, 18 bands): from 5 s (58 irreducible k-points) to 46 s (2,533 irreducible k-points) on 4 vCPUs (AMD EPYC), summing to 70 s.", "Together these used 13 vCPU-hours."]}}